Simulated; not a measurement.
{"formula": "Rb2Hg2SnI4", "space_group": "I4/mmm", "property": "Bader charges", "method": {"name": "r²SCAN+rVV10, with Bader's analysis of the density", "program": "our DFT code", "known_error": "In our tests on over 100 crystals, our DFT code's and VASP's mean charges of an element differed by 0.01 e in the median, and by about 0.3 e at most, in perchlorates, where our DFT code's match a calculation with all the electrons."}, "notes": ["A Bader charge is not an oxidation state: in a salt it's usually smaller, and in an alloy it also counts how the atoms share the space.", "Our own script averages the atoms' charges, and gives any maximum of the density on a bond between two like atoms of a non-metal or metalloid to those atoms.", "Electrons between the atoms, as in an electride, count as an atom's unless the density has a maximum there.", "The values leave out spin–orbit coupling."], "caution": "The crystal's structure or ground state is in some doubt; see the notes after the results.", "values": {"mean_charges_e": {"Rb": 0.84, "Hg": 0.0, "Sn": 0.87, "I": -0.64}, "mean_basin_volumes_Å3": {"Rb": 30.6, "Hg": 33.7, "Sn": 23.8, "I": 49.1}}, "structure": {"cell": {"a": 8.913, "c": 8.788}, "sites": [["Rb", "4d", 0, 0.5, 0.25], ["Hg", "4e", 0, 0, 0.3319], ["Sn", "2a", 0, 0, 0], ["I", "8h", 0.2461, 0.2461, 0]], "relaxed_in": "r²SCAN+rVV10", "starting_structure": "a calculated one from the Alexandria database"}, "ground_state": {"method": "r²SCAN+rVV10", "program": "our DFT code", "energy_above_hull_meV_per_atom": 40, "magnetic_order": "none"}, "notes_on_the_results": {"notes": ["The remaining notes are on the crystal's structure and ground state.", "The ground state's bands, in r²SCAN+rVV10, touch or overlap only slightly, and that functional can close a real gap."]}, "run_times": {"this_property": ["Our DFT code, r²SCAN+rVV10 single point with Bader charges (9 atoms, 256 k-points): 51 s on 4 vCPUs (Intel Xeon)."]}}